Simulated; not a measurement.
{"formula": "CoMnSc2O6", "space_group": "P2_1/c", "property": "dielectric response", "method": {"name": "r²SCAN+U (U = 2.3 eV on Co and 1.7 eV on Mn) finite displacements for the vibrations and the Born charges, by forces and Berry phases, and HSE06 perturbation theory for the electronic permittivity, at 0 K, in its magnetic order", "program": "dft", "known_error": "In our tests of this method on magnetic insulators in which HSE06 gave a value, most of them with a U, the electronic permittivity was typically 5% from the measured one (12 crystals, whose mean errors reached 10%), and the static one typically 7% (15, many measured at room temperature, whose mean errors reached 21%)."}, "notes": ["Perturbation theory here doesn't take r²SCAN with spin, so the electronic permittivity is HSE06's, on the same structure.", "The indices and the reflectance, at normal incidence, hold well below the gap and above the vibrations, and the polarisability is by Clausius and Mossotti's relation. A single permittivity is a mean over directions, and the single index and the reflectance follow from the mean electronic permittivity. The principal indices are listed lowest first, and the birefringence is their spread.", "Tensors have x along a and y in the plane of a and b, and a Born tensor is that of the atom at its site's listed position, with a row for each direction of the field. An element's sites are numbered in the structure's order.", "The listed frequencies are harmonic, at Γ and transverse, with each degenerate set given once. Stability away from Γ wasn't calculated.", "The remaining notes are on the crystal's structure and ground state.", "In our tests on oxides, the gap in r²SCAN with a U missed measured ones by 0.5 eV on average, and was about as often too wide as too narrow.", "r²SCAN+U can choose the wrong magnetic order, or give one to a crystal that really has none."], "structure": {"cell": {"a": 5.009, "b": 5.35, "c": 8.937, "beta": 123.25}, "sites": [["Co", "2a", 0, 0, 0], ["Mn", "2d", 0.5, 0, 0.5], ["Sc", "4e", 0.2153, 0.0736, 0.7444], ["O", "4e", 0.1329, 0.1839, 0.436], ["O", "4e", 0.2432, 0.7052, 0.419], ["O", "4e", 0.4074, 0.0647, 0.2647]], "relaxed_in": "r²SCAN+U (U = 2.3 eV on Co and 1.7 eV on Mn)", "starting_structure": "a guess, made by putting other elements into a known structure and scaling its cell"}, "values": {"static_permittivity": 21.3, "electronic_permittivity": 5.61, "ionic_permittivity": 15.7, "refractive_index": 2.37, "principal_refractive_indices": [2.315, 2.376, 2.412], "birefringence": 0.097, "reflectance_below_the_gap": 0.165, "electronic_polarisability_Å3_per_formula_unit": 14.5, "static_permittivity_tensor": [[20.4, 0, -1.9], [0, 19.8, 0], [-1.9, 0, 23.6]], "electronic_permittivity_tensor": [[5.61, 0, 0.09], [0, 5.82, 0], [0.09, 0, 5.39]], "born_charges_e": [{"site": "Co", "mean": 2.35, "tensor": [[2.23, 0.14, -0.03], [0.04, 2.55, -0.11], [0.17, 0, 2.26]]}, {"site": "Mn", "mean": 4.08, "tensor": [[4.14, 0.44, 0.57], [-0.06, 4.08, -0.12], [-0.06, -0.02, 4.03]]}, {"site": "Sc", "mean": 4.01, "tensor": [[4.16, 0.17, 0.3], [0.25, 4.31, -0.02], [-0.17, 0.5, 3.55]]}, {"site": "O1", "mean": -2.39, "tensor": [[-2.79, 0.34, -0.38], [0.58, -2.43, 0.23], [-0.26, -0.12, -1.95]]}, {"site": "O2", "mean": -2.42, "tensor": [[-2.11, -0.56, -0.51], [-0.27, -3.21, -0.86], [-0.21, -0.62, -1.95]]}, {"site": "O3", "mean": -2.41, "tensor": [[-2.45, 0.45, 0.33], [0.55, -1.99, 0.35], [0.58, 0.35, -2.8]]}], "infrared_active_frequencies_cm-1": [97, 141, 152, 187, 194, 206, 214, 223, 258, 258, 259, 278, 294, 303, 334, 347, 378, 383, 400, 415, 433, 441, 450, 481, 487, 513, 523, 560, 562, 582, 593, 632, 632], "permittivity_that_each_adds": [0.27, 2.58, 0.14, 0.58, 0.24, 0.2, 0.0, 1.86, 1.2, 0.27, 0.58, 0.01, 1.58, 1.22, 0.0, 0.18, 0.08, 0.0, 0.11, 0.23, 0.39, 1.02, 0.34, 0.38, 0.67, 0.42, 0.4, 0.02, 0.1, 0.03, 0.32, 0.01, 0.24], "other_optical_frequencies_cm-1": [134, 148, 201, 203, 221, 296, 310, 319, 327, 334, 359, 371, 449, 451, 465, 491, 494, 527, 550, 559, 595, 602, 655, 664], "highest_polar_longitudinal_frequency_cm-1": 757}, "ground_state": {"method": "r²SCAN+U", "program": "dft", "energy_above_hull_meV_per_atom": 33, "magnetic_order": "ferromagnetic"}, "notes_on_the_results": {"notes": ["Of the 15.7 that the ions add to the mean permittivity, 2.58 comes from the vibration at 141 cm⁻¹ (kinetic energy 48% O, 28% Co and 15% Mn), 1.86 from that at 223 cm⁻¹ (48% Sc, 19% Mn, 17% Co and 16% O) and 1.58 from that at 294 cm⁻¹ (43% Co, 38% O and 13% Sc). The lowest vibration that adds 0.1 or more is at 97 cm⁻¹ (46% O, 27% Sc, 17% Mn and 11% Co), and adds 0.27. The polar vibrations' mean frequency, weighted by what each adds and taken over inverse squares, is 223 cm⁻¹.", "The lowest optical vibration's kinetic energy is 46% O, 27% Sc, 17% Mn and 11% Co, and the highest one's 98% O.", "The structure's symmetry forbids piezoelectricity.", "For comparison, the crystal was relaxed again and calculated wholly in PBEsol, with a U of 3.32 eV on Co and 3.9 eV on Mn. Its volume there is 1.1% smaller. Its gap on the k-mesh is then 1.32 eV. That gives a mean electronic permittivity of 7.69 and a static one of 23.2, with the lowest vibration at 87 cm⁻¹. That relaxation, and any run in PBEsol with phonons or Berry phases, count in this record's times, but not in its values."]}, "run_times": {"this_property": ["r²SCAN+U finite-difference Γ-point phonons with their ground state (20 atoms, 72 k-points, spin-polarised): 13 min on 16 vCPUs (Intel Xeon).", "r²SCAN+U single point with Berry-phase polarisation, 31 runs (20 atoms, 144 k-points, spin-polarised): 30 s to 2.2 min each on 16 vCPUs, summing to 38 min.", "HSE06 single point (20 atoms, 24 k-points, spin-polarised): 5.5 min on 16 vCPUs (Intel Xeon).", "HSE06 DFPT permittivity and Born charges with their ground state (20 atoms, 24 k-points, further k-points of its own for the field's response, spin-polarised): 20 min on 16 vCPUs (Intel Xeon).", "PBEsol+U single point, 4 runs (20 atoms, spin-polarised): from 8 s (24 k-points, light settings) to 26 s (60 k-points) on 4 vCPUs (Intel Xeon), summing to 59 s.", "PBEsol+U single point (20 atoms, 200 k-points, spin-polarised): 13 s on 16 vCPUs (AMD EPYC).", "PBEsol+U search for the lowest filling of the orbitals, 2 runs (20 atoms, spin-polarised, light settings): 15 s (18 k-points) and 2.3 min (12 k-points) on 4 vCPUs (Intel Xeon).", "PBEsol+U relaxation (20 atoms, 60 k-points, spin-polarised, 6 steps): 31 s on 16 vCPUs (Intel Xeon).", "PBEsol+U single point with band energies, 4 runs (20 atoms, 200 k-points, spin-polarised): from 20 s (bands at 126 k-points) to 44 s (bands at 85 k-points) on 16 vCPUs, summing to 1.9 min.", "PBEsol+U DFPT Γ-point phonons, permittivity and Born charges with their ground state (20 atoms, 120 k-points, 480-point k-mesh for the field's response in a reduced basis, spin-polarised): 42 min on 16 vCPUs (Intel Xeon).", "Together these used 32 vCPU-hours."]}}